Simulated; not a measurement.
{"film": "amorphous In–Ga–Zn oxide (In:Ga:Zn = 2:1:3)", "defect": "one added H", "series": "Added H atoms in amorphous In–Ga–Zn oxide (In:Ga:Zn = 2:1:3), from site to site", "method": "Plane-wave PAW DFT in our DFT code, at the one k-point (¼, ¼, ¼) and at the film's own fixed lattice. r²SCAN found the structures, with the middle of a smooth cutoff at 330 eV in the searches and then at 540 eV. HSE06, DD-PBE0 and HISS are single points at those structures, at 510 eV. DD-PBE0 has 1/ε∞ = 0.26 of exact exchange, by the film's calculated ε∞, and HISS is a double range-separated hybrid. An even number of electrons was relaxed without spin, and then tested for a lower magnetic state in r²SCAN, but in the hybrids only at saddles with a narrow gap. \"HSE06, relaxed\" is no single point, but has each structure converged again in HSE06. At each charge DFT relaxed starting structures about the site, and for a full shell that stayed there a learned potential proposed more. The lowest form at the site was taken, which needn't be the lowest in the cell. Where hops were searched, it then settled, step by step, into any lower minimum that it reaches with its electrons kept, either over less than 0.2 eV or, if that minimum is no hop away, by a way no higher than its lowest hop. Values are for the settled form unless they say otherwise. H was searched throughout one sphere, of radius 3.5 Å about an O, so its forms lie at different places. At +1 it's a hydroxyl. At −1 it was searched as H⁻ on metal, and separately as a hydroxyl beside two electrons that metals trap within 4.2 Å of the H, and a level takes the lower of those in each method unless it says otherwise. That second search mostly began by drawing two metals together as the O between them made way. It had no learned potential, hops or settling, so how fast its form arises is unknown, and charge 0 wasn't started from it. A hop moves an O or H by over 1.5 Å to another site, or changes what an H is bonded to. It keeps any trapped electrons at every minimum and saddle on its way, and in r²SCAN has a barrier back of at least 0.15 eV. Its barrier is r²SCAN's highest saddle over the start, with no zero-point energy or correction for images. Where it has several, those within 0.1 eV of that one were tested too, and some lower ones, as where its prefactor is large. Its rate adds the waiting time over any of them that lengthens the wait by a quarter or more in some method. An untested one may still be the slowest. A rate is along that one way, and counts no time in any minimum but the start. A hop's end may fall further. A single hop may be undone, so these aren't the activation energies of diffusion. Climbing-image nudged elastic bands (NEBs) ran towards the likeliest neighbouring minima. A saddle was sought at each hump, and any that converged was relaxed down both sides, until saddles, or NEBs with no hump, joined the two ends, or a few rounds had run. The lowest hops found are given, with each sort of end in turn. Rates are from harmonic transition-state theory with quantum modes and no thermal expansion, times Skodje and Truhlar's tunnelling factor for a parabolic barrier. A prefactor is one saddle's rate divided by exp(−barrier/kT), so it includes the zero-point energy, which the barrier leaves out. Every method's rate has r²SCAN's prefactor, in which any other mode within 15 cm⁻¹ of zero counts as 15. The modes are the whole cell's, at the lower cutoff. Structures and charges are r²SCAN's. In, Ga and Zn count as bonded to O within 2.65, 2.35 and 2.5 Å, and to H within 2.45, 2.2 and 2.25. A bond to O is broken or made if it passes that by 0.15 Å on both sides. Coordinates are in Å from the O, the vacant site, the H or the middle of two H.", "film's_making": "The film is modelled by 7 cubic, periodic and stoichiometric cells of 162 atoms, with no surface and no hydrogen of their own. A learned potential cooled each from a melt, at 10 K/ps from 1,900 to 700 K, at no pressure. 3 more of this film's cells were dropped for beginning to crystallise. r²SCAN relaxed the cells to zero pressure, though a cube keeps a shear stress of about 1 GPa, and aged them: it put a vacancy (neutral, and +2) or a proton at each O, or a hydride beside each metal atom, relaxed, undid that and relaxed again, and kept any form that was over 0.04 eV lower with no O–O or metal–metal bond. A wider search can still find lower ones. A sputtered or ALD film isn't made so, and its structure may differ.", "known_errors": "At 34 sites r²SCAN's search was repeated with twice the effort and another seed. Of their 50 lowest barriers, 37 stayed within 0.05 eV. The rest moved by a median of 24%, and three several-fold, mostly as the defect began in another form. At the full cutoff and with opposite finite differences, 12 hops' r²SCAN prefactors moved by 0.08 of a decade (root mean square; 20%), but the harmonic approximation itself wasn't tested. Converged again in cells eight times as large, in r²SCAN at the lower cutoff, 61 barriers moved by 0.10 eV (root mean square; 12% of their mean), and most where the defect rearranges the film widely. Nine more had saddles whose filled level lay over r²SCAN's conduction edge or within 0.3 eV of it, and at least four of those ionised. Even with their electrons kept at the defect, the nine fell by 25% on average (17% in HSE06 at those structures), and two by over 75%. At the same structures, 31 r²SCAN barriers differed in VASP by 0.05 eV (root mean square; 6%). Against the RPA at the same structures, 36 barriers of defects with H were on average 12% lower in r²SCAN, and 7 to 8% in HSE06 and DD-PBE0, while HISS's scattered by 12%. For 24 of bare vacancies, the root mean square difference was 5% in HSE06 and DD-PBE0, 10% in r²SCAN and 14% in HISS. ", "lab_check": "We found no measurement of single hops in a film, or of H⁻'s, so only H⁺'s long-range diffusion was tested. For H⁺ in crystalline In₂O₃, HSE06's diffusivity at 450 °C was 6 times the measured one, within our bar of 30 times, but its activation energy was 44% (0.21 eV) too high, which misses our bar of 25%. In amorphous InGaZnO₄, HSE06's diffusivity (a geometric mean of eight cells) was off from four measured ones by a factor of 12 (from the logarithms' root mean square), within the bar of 30, being about 12 times too low at 100 °C and 19 times too high at 400. Its activation energy was 54% (0.44 eV) over the slope through those four, which misses the bar of 25%, and the other methods' were 46 to 68% over. The search was widened after the first comparison, in which HSE06 had a factor of 14 and 61%. The four are from one study, by way of a later paper's figure, of films rich in H whose ratio we took to be 1:1:1, and don't lie on one line: deuterium's slope up to 200 °C is 0.89 eV, and H's from 300 °C is 1.29. In crystalline ZnO, where we set no bar as measured slopes disagree, HSE06's diffusivity at 300 °C was about 85 times two measured ones, which traps may lower. Models of films' anneals and transistors' drift that were built on like calculations have missed their tests against measurements.", "cell": {"atoms": "In24 Ga12 Zn36 O90", "side_Å": 12.63, "film's_density_g/cm³": 6.06}, "site": "cell 2, site 155, an O that was chosen at random, apart from its cell's others", "charges": [{"charge": "+1", "start": {"hydrogen_is": "a hydroxyl", "hydrogen": [{"nearest_O_Å": 0.979, "next_O_Å": 1.95, "between_those_O_Å": 2.89, "nearest_O's_metals": "Zn at 2.01 Å (4 O), Zn at 2.02 Å (4 O), Zn at 2.04 Å (4 O)", "Bader_charge_e": 0.61}]}, "search": "22 relaxations at neighbouring places, 54 NEBs and 69 saddles", "hops": [{"hop": "the proton moves to another O", "saddles_on_the_way": 2, "at_the_highest": "H turns on its O", "H_moves_Å": [3.41], "film's_change": {"furthest_move": "In by 0.32 Å"}, "saddle": {"its_unstable_mode_moves_most": "H", "hydrogen": [{"nearest_O_Å": 0.972, "next_O_Å": 2.14, "between_those_O_Å": 2.91, "nearest_O's_metals": "Ga at 2.07 Å (5 O), In at 2.08 Å (5 O)", "Bader_charge_e": 0.56}], "atoms_within_3.5_Å_of_the_moving_H_xyz": "H 0.00 0.00 0.00; O 0.51 -0.72 0.41; O -0.94 0.32 -1.89; Zn -1.81 1.22 -0.44; Ga -1.20 -1.87 0.59; In 2.17 -0.25 -0.77; O -2.24 -0.33 0.62; O -0.78 2.26 0.96; O 1.75 1.80 -0.82; Ga 0.46 2.97 -0.24; O -1.15 -2.65 -1.13; Zn 0.06 1.72 2.74; Zn -2.09 -1.13 -2.30; O -0.56 -2.52 2.18", "imaginary_wavenumber_cm⁻¹": 359}, "end": {"hydrogen_is": "a hydroxyl", "hydrogen": [{"nearest_O_Å": 0.967, "next_O_Å": 2.71, "between_those_O_Å": 2.63, "nearest_O's_metals": "In at 2.09 Å (4 O), Ga at 2.14 Å (5 O)", "Bader_charge_e": 0.55}]}, "end_over_the_start_eV": {"r²SCAN": 0.22, "HSE06": 0.23, "DD-PBE0": 0.23, "HISS": 0.23}, "barrier_eV": {"r²SCAN": 0.43, "HSE06": 0.42, "DD-PBE0": 0.42, "HISS": 0.43, "HSE06, relaxed": 0.43}, "barrier's_range_across_methods": {"eV": 0.01, "percent_of_their_mean": 2}, "zero-point_change_eV": -0.01, "rates": {"100 °C": {"prefactor_THz": 6.4, "log10_of_the_rate_per_second": {"r²SCAN": 7.0, "HSE06": 7.1, "DD-PBE0": 7.1, "HISS": 7.0, "HSE06, relaxed": 7.0}, "range_in_decades": 0.1, "H's_rate_over_D's": 1.3}, "250 °C": {"prefactor_THz": 6.5, "log10_of_the_rate_per_second": {"r²SCAN": 8.7, "HSE06": 8.8, "DD-PBE0": 8.7, "HISS": 8.7, "HSE06, relaxed": 8.7}, "range_in_decades": 0.1, "H's_rate_over_D's": 1.3}, "400 °C": {"prefactor_THz": 6.7, "log10_of_the_rate_per_second": {"r²SCAN": 9.6, "HSE06": 9.7, "DD-PBE0": 9.7, "HISS": 9.6, "HSE06, relaxed": 9.6}, "range_in_decades": 0.1, "H's_rate_over_D's": 1.3}}, "notes": ["At the end, relaxing in HSE06 led to another structure, with a move of 0.7 Å, so that has no value."]}, {"hop": "the proton moves to another O", "saddles_on_the_way": 3, "at_the_highest": "a rearrangement on the way", "H_moves_Å": [4.16], "film's_change": {"furthest_move": "Zn by 0.83 Å", "move_over_0.5_Å": "1 Zn", "bonds_broken": "1 Zn–O", "bonds_made": "1 Zn–O"}, "saddle": {"its_unstable_mode_moves_most": "In", "hydrogen": [{"nearest_O_Å": 1.019, "next_O_Å": 1.62, "between_those_O_Å": 2.64, "nearest_O's_metals": "Ga at 1.94 Å (4 O), Zn at 2.23 Å (4 O), In at 2.27 Å (5 O)", "Bader_charge_e": 0.61}], "moving_O's_metals": "Ga at 1.82 Å (5 O), In at 2.10 Å (5 O), In at 2.19 Å (5 O)", "atoms_within_3.5_Å_of_the_moving_O_xyz": "O 0.00 0.00 0.00; Ga -0.51 0.24 -1.73; In 1.82 -0.72 0.76; In -1.82 0.09 1.21; O -0.63 1.64 1.97; O -2.50 0.07 -0.87; O 1.40 0.05 -2.40; O -0.38 2.14 -1.79; In -0.19 2.83 0.35; O 1.30 -2.69 0.28; O -1.81 -1.98 1.41; O 0.98 -1.34 2.67; Zn -0.12 -2.80 1.52; O 2.47 0.97 1.91", "imaginary_wavenumber_cm⁻¹": 65}, "end": {"hydrogen_is": "a hydroxyl", "hydrogen": [{"nearest_O_Å": 0.993, "next_O_Å": 1.93, "between_those_O_Å": 2.91, "nearest_O's_metals": "Ga at 1.90 Å (4 O), In at 2.19 Å (5 O)", "Bader_charge_e": 0.62}]}, "end_over_the_start_eV": {"r²SCAN": 0.19, "HSE06": 0.18, "DD-PBE0": 0.19, "HISS": 0.21, "HSE06, relaxed": 0.18}, "barrier_eV": {"r²SCAN": 0.7, "HSE06": 0.7, "DD-PBE0": 0.71, "HISS": 0.72, "HSE06, relaxed": 0.7}, "barrier's_range_across_methods": {"eV": 0.01, "percent_of_their_mean": 2}, "zero-point_change_eV": -0.01, "other_saddles_that_slow_it": [{"over_r²SCAN's_highest_eV": {"r²SCAN": -0.01, "HSE06": 0.03, "DD-PBE0": 0.03, "HISS": 0.06}, "imaginary_wavenumber_cm⁻¹": 168, "zero-point_change_eV": -0.03, "prefactor_THz": {"100 °C": 31.0, "250 °C": 30.0, "400 °C": 30.0}}], "rates": {"100 °C": {"prefactor_THz": 25.0, "log10_of_the_rate_per_second": {"r²SCAN": 3.7, "HSE06": 3.4, "DD-PBE0": 3.4, "HISS": 2.9, "HSE06, relaxed": 3.4}, "range_in_decades": 0.8, "H's_rate_over_D's": 1.2}, "250 °C": {"prefactor_THz": 23.0, "log10_of_the_rate_per_second": {"r²SCAN": 6.4, "HSE06": 6.2, "DD-PBE0": 6.2, "HISS": 5.8, "HSE06, relaxed": 6.2}, "range_in_decades": 0.5, "H's_rate_over_D's": 1.2}, "400 °C": {"prefactor_THz": 21.0, "log10_of_the_rate_per_second": {"r²SCAN": 7.8, "HSE06": 7.7, "DD-PBE0": 7.7, "HISS": 7.5, "HSE06, relaxed": 7.7}, "range_in_decades": 0.4, "H's_rate_over_D's": 1.1}}, "notes": ["Its rates, and H's over D's (in r²SCAN), count the other saddle given too, while the barrier and the prefactor beside them are those of r²SCAN's highest alone. A height over it is from single points at both saddles, as the search left them, with spin tested only at a narrow gap. Relaxed HSE06 takes HSE06's."]}, {"hop": "the proton moves to another O", "saddles_on_the_way": 3, "H_moves_Å": [2.39], "film's_change": {"furthest_move": "O by 0.67 Å", "move_over_0.5_Å": "3 O and 1 In", "bonds_broken": "2 In–O", "bonds_made": "1 In–O"}, "saddle": {"its_unstable_mode_moves_most": "H", "hydrogen": [{"nearest_O_Å": 1.214, "next_O_Å": 1.25, "between_those_O_Å": 2.46, "nearest_O's_metals": "Zn at 1.97 Å (4 O), Zn at 2.01 Å (4 O), Zn at 2.04 Å (4 O)", "Bader_charge_e": 0.59}], "atoms_within_3.5_Å_of_the_moving_H_xyz": "H 0.00 0.00 0.00; O 0.13 0.11 1.20; O -0.01 -0.04 -1.25; Zn 0.42 1.97 0.43; Zn -1.04 -1.48 1.28; O -1.40 2.05 -0.17; Ga 0.04 -1.82 -1.83; Zn -1.99 0.58 -1.58; In 2.37 0.01 -1.15; O -0.75 -2.61 -0.35; O 2.10 1.99 -0.48; Zn -0.49 1.01 2.89; O 1.88 -1.98 -1.84; O -2.88 -0.85 1.60; O 3.23 -0.83 0.74", "imaginary_wavenumber_cm⁻¹": 920}, "end": {"hydrogen_is": "a hydroxyl", "hydrogen": [{"nearest_O_Å": 0.982, "next_O_Å": 1.98, "between_those_O_Å": 2.94, "nearest_O's_metals": "Ga at 1.90 Å (4 O), Zn at 2.16 Å (5 O), In at 2.55 Å (6 O)", "Bader_charge_e": 0.58}]}, "end_over_the_start_eV": {"r²SCAN": 0.77, "HSE06": 0.74, "DD-PBE0": 0.74, "HISS": 0.7, "HSE06, relaxed": 0.74}, "barrier_eV": {"r²SCAN": 1.01, "HSE06": 0.99, "DD-PBE0": 1.0, "HISS": 1.03, "HSE06, relaxed": 0.99}, "barrier's_range_across_methods": {"eV": 0.04, "percent_of_their_mean": 4}, "zero-point_change_eV": -0.13, "other_saddles_that_slow_it": [{"over_r²SCAN's_highest_eV": {"r²SCAN": -0.12, "HSE06": -0.09, "DD-PBE0": -0.1, "HISS": -0.12}, "imaginary_wavenumber_cm⁻¹": 336, "zero-point_change_eV": -0.06, "prefactor_THz": {"100 °C": 110.0, "250 °C": 96.0, "400 °C": 90.0}}], "rates": {"100 °C": {"prefactor_THz": 660.0, "log10_of_the_rate_per_second": {"r²SCAN": 1.2, "HSE06": 1.3, "DD-PBE0": 1.2, "HISS": 0.8, "HSE06, relaxed": 1.3}, "range_in_decades": 0.5, "H's_rate_over_D's": 4.4}, "250 °C": {"prefactor_THz": 190.0, "log10_of_the_rate_per_second": {"r²SCAN": 4.5, "HSE06": 4.6, "DD-PBE0": 4.6, "HISS": 4.2, "HSE06, relaxed": 4.6}, "range_in_decades": 0.4, "H's_rate_over_D's": 2.9}, "400 °C": {"prefactor_THz": 97.0, "log10_of_the_rate_per_second": {"r²SCAN": 6.4, "HSE06": 6.5, "DD-PBE0": 6.4, "HISS": 6.2, "HSE06, relaxed": 6.5}, "range_in_decades": 0.3, "H's_rate_over_D's": 2.3}}, "notes": ["Its rates, and H's over D's (in r²SCAN), count the other saddle given too, while the barrier and the prefactor beside them are those of r²SCAN's highest alone. A height over it is from single points at both saddles, as the search left them, with spin tested only at a narrow gap. Relaxed HSE06 takes HSE06's."]}]}, {"charge": "−1", "start": {"hydrogen_is": "H on metal", "hydrogen": [{"nearest_O_Å": 2.38, "its_metals": "Zn at 1.58 Å (3 O), Zn at 1.86 Å (4 O)", "Bader_charge_e": -0.41}]}, "search": "22 relaxations at neighbouring places, 20 NEBs and 28 saddles", "ionising": "It can give electrons to the conduction band, as it becomes a hydroxyl. In r²SCAN the lowest such way found has its top 0.63 eV over the start. That is only an upper bound, and has no rate, since the band lies well over its true edge at this k-point.", "hops": [{"hop": "H moves among the metals", "saddles_on_the_way": 1, "H_moves_Å": [1.64], "film's_change": {"furthest_move": "O by 1.31 Å", "move_over_0.5_Å": "3 O", "bonds_broken": "3 In–O and 1 Ga–O", "bonds_made": "2 Zn–O"}, "saddle": {"its_unstable_mode_moves_most": "O", "hydrogen": [{"nearest_O_Å": 2.302, "its_metals": "Zn at 1.72 Å (3 O), In at 2.05 Å (4 O)", "Bader_charge_e": -0.42}], "moving_O's_metals": "Zn at 1.89 Å (4 O), Zn at 1.96 Å (4 O), In at 2.20 Å (5 O)", "atoms_within_3.5_Å_of_the_moving_O_xyz": "O 0.00 0.00 0.00; Zn -1.46 0.62 1.04; Zn -0.45 1.15 -1.52; In 2.06 -0.53 0.58; H -0.38 -1.05 -2.01; Zn -1.70 -1.73 -1.13; Ga 0.72 2.39 1.10; O 2.27 1.54 0.60; O -0.37 2.86 -0.35; O -1.93 -1.01 1.92; O 1.22 -1.82 1.94; Ga -0.58 -2.27 1.78; O -0.48 1.74 2.39; O 2.43 -1.32 -1.38; O 1.12 1.40 -2.67; O -0.90 -3.14 0.13; O -2.26 1.36 -2.18; In 1.30 -0.65 -3.14; O -3.08 1.52 0.66", "imaginary_wavenumber_cm⁻¹": 108}, "end": {"hydrogen_is": "H on metal", "hydrogen": [{"nearest_O_Å": 2.209, "its_metals": "In at 1.74 Å (4 O), Zn at 2.25 Å (4 O)", "Bader_charge_e": -0.36}]}, "end_over_the_start_eV": {"r²SCAN": 0.03, "HSE06": -0.13, "DD-PBE0": -0.14, "HISS": -0.26}, "barrier_eV": {"r²SCAN": 0.32, "HSE06": 0.27, "DD-PBE0": 0.27, "HISS": 0.28}, "barrier's_range_across_methods": {"eV": 0.05, "percent_of_their_mean": 16}, "zero-point_change_eV": -0.03, "rates": {"100 °C": {"prefactor_THz": 9.6, "log10_of_the_rate_per_second": {"r²SCAN": 8.7, "HSE06": 9.3, "DD-PBE0": 9.3, "HISS": 9.1}, "range_in_decades": 0.6, "H's_rate_over_D's": 1.2}, "250 °C": {"prefactor_THz": 8.0, "log10_of_the_rate_per_second": {"r²SCAN": 9.9, "HSE06": 10.3, "DD-PBE0": 10.3, "HISS": 10.2}, "range_in_decades": 0.4, "H's_rate_over_D's": 1.1}, "400 °C": {"prefactor_THz": 7.2, "log10_of_the_rate_per_second": {"r²SCAN": 10.5, "HSE06": 10.8, "DD-PBE0": 10.8, "HISS": 10.7}, "range_in_decades": 0.3, "H's_rate_over_D's": 1.1}}}, {"hop": "H moves among the metals", "saddles_on_the_way": 2, "H_moves_Å": [3.13], "film's_change": {"furthest_move": "O by 1.59 Å", "move_over_0.5_Å": "3 O", "bonds_broken": "1 In–O, 1 Ga–O and 1 Zn–O", "bonds_made": "1 In–O and 1 Zn–O"}, "saddle": {"its_unstable_mode_moves_most": "H", "hydrogen": [{"nearest_O_Å": 1.984, "its_metals": "Zn at 1.54 Å (3 O), Zn at 2.04 Å (4 O)", "Bader_charge_e": -0.36}], "atoms_within_3.5_Å_of_the_moving_H_xyz": "H 0.00 0.00 0.00; Zn 1.49 -0.16 -0.33; O -1.89 0.58 0.16; Zn -1.00 0.02 1.78; O 1.23 -1.37 -1.96; O 0.82 0.70 2.54; O 2.55 1.39 0.20; Zn 1.25 2.20 1.46; O 2.19 -1.77 0.86; O -0.19 -1.66 2.46; Zn -0.81 -1.73 -2.40; Ga -3.02 -0.74 -0.27; In -1.75 2.64 -0.36; Ga 1.96 -0.75 2.46; Zn -0.25 1.61 -2.92; Zn 0.52 -3.06 1.36; O -0.41 3.14 1.23; O -2.37 -2.16 -1.28; O 0.38 3.04 -1.62", "imaginary_wavenumber_cm⁻¹": 231}, "end": {"hydrogen_is": "H on metal", "hydrogen": [{"nearest_O_Å": 2.372, "its_metals": "Zn at 1.62 Å (3 O), Zn at 1.88 Å (4 O)", "Bader_charge_e": -0.44}]}, "end_over_the_start_eV": {"r²SCAN": 0.04, "HSE06": 0.01, "DD-PBE0": 0.01, "HISS": 0.0}, "barrier_eV": {"r²SCAN": 0.51, "HSE06": 0.45, "DD-PBE0": 0.44, "HISS": 0.35}, "barrier's_range_across_methods": {"eV": 0.16, "percent_of_their_mean": 37}, "zero-point_change_eV": 0.01, "rates": {"100 °C": {"prefactor_THz": 17.0, "log10_of_the_rate_per_second": {"r²SCAN": 6.4, "HSE06": 7.1, "DD-PBE0": 7.2, "HISS": 8.5}, "range_in_decades": 2.2, "H's_rate_over_D's": 1.3}, "250 °C": {"prefactor_THz": 20.0, "log10_of_the_rate_per_second": {"r²SCAN": 8.4, "HSE06": 8.9, "DD-PBE0": 9.0, "HISS": 10.0}, "range_in_decades": 1.5, "H's_rate_over_D's": 1.3}, "400 °C": {"prefactor_THz": 21.0, "log10_of_the_rate_per_second": {"r²SCAN": 9.5, "HSE06": 9.9, "DD-PBE0": 10.0, "HISS": 10.7}, "range_in_decades": 1.2, "H's_rate_over_D's": 1.3}}}], "notes": ["At the start, relaxing in HSE06 led to another structure, with a move of 0.6 Å, so that has no value."]}], "note_on_the_runs": "A run of rough relaxations has up to four, with the time of all and the steps of the longest.", "run_times": ["rough r²SCAN relaxations of a search, in our DFT code, 12 runs (163 atoms): 89 to 422 s each on 8 vCPUs (AMD EPYC).", "rough r²SCAN bands, with their saddles and descents, in our DFT code, 74 runs (163 atoms): 110 to 2,189 s each on 8 vCPUs (AMD EPYC, Intel Xeon).", "r²SCAN saddle search and single point, in our DFT code, 6 runs (163 atoms): 178 to 330 s each on 8 vCPUs (AMD EPYC, Intel Xeon).", "single points in HSE06, DD-PBE0, HISS, with the search for lower states, in our DFT code, 10 runs (163 atoms): 38 to 54 s each on one H100.", "HSE06 saddle search and single point, in our DFT code, 5 runs (163 atoms): 25 to 34 s each on one H100.", "r²SCAN relaxation and single point, in our DFT code, 5 runs (163 atoms): 166 to 490 s each on 8 vCPUs (AMD EPYC, Intel Xeon).", "HSE06 relaxation and single point, in our DFT code, 5 runs (163 atoms): 22 to 29 s each on one H100.", "the whole cell's rough r²SCAN force constants, by finite differences, in our DFT code, 10 runs (163 atoms): 173 to 203 s each on one H100.", "single points in r²SCAN, HSE06, DD-PBE0, HISS, with the search for lower states, in our DFT code, 6 runs (163 atoms): 43 to 71 s each on one H100."]}